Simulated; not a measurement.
{"formula": "Pd5PtAu2", "space_group": "Pbam", "property": "band gap", "method": {"name": "HSE06, without phonons or spin–orbit coupling", "program": "dft", "known_error": "In our tests HSE06 closed several narrow gaps, of up to 0.3 eV, and an optical one of 0.75 eV. A zero can also be false where the real crystal has a lower symmetry."}, "values": {"band_gap_eV": 0.0, "band_gap_with_spin_orbit_eV": null}, "structure": {"cell": {"a": 5.586, "b": 11.176, "c": 3.991}, "sites": [["Pd", "2a", 0, 0, 0], ["Pd", "4g", 0.0111, 0.2503, 0], ["Pd", "4h", 0.2402, 0.6232, 0.5], ["Pt", "2c", 0, 0.5, 0], ["Au", "4h", 0.2406, 0.8734, 0.5]], "relaxed_in": "r²SCAN", "starting_structure": "a calculated one from the Alexandria database"}, "ground_state": {"method": "r²SCAN", "program": "dft", "energy_above_hull_meV_per_atom": 24, "band_gap_eV": 0.0, "band_gap_with_spin_orbit_eV": 0.0, "magnetic_order": "none"}, "notes_on_the_results": {"notes": ["HSE06 with spin–orbit coupling wasn't run, since so plain a metal would have no gap with it either."]}, "run_times": {"this_property": ["HSE06 single point with band energies (16 atoms, 64 k-points, bands at 9 k-points): 2.0 min on 16 vCPUs (Intel Xeon)."]}}